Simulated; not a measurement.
{"formula": "Ba2MgAg3In4", "space_group": "P-4m2", "property": "plasma frequency and Fermi velocity", "method": {"name": "r²SCAN", "program": "The DFT code and BoltzTraP2 26.3.1", "known_error": "In our tests on 28 metals, its plasma frequencies missed the measured ones by 13% in the median and were mostly too high, most of all in the magnets Fe and FeSn, at 1.7 and 2.6 times the measured."}, "notes": ["BoltzTraP2 interpolated the bands from 495 irreducible k-points. The sums over the Fermi surface are at 300 K, without spin–orbit coupling. The plasma frequency is Drude's, unscreened. All electrons are taken to have one mean free path λ, which isn't calculated. Correlations that make electrons heavier are left out."], "structure": {"cell": {"a": 4.768, "c": 12.105}, "sites": [["Ba", "2g", 0, 0.5, 0.253], ["Mg", "1a", 0, 0, 0], ["Ag", "1b", 0.5, 0.5, 0], ["Ag", "2g", 0, 0.5, 0.6319], ["In", "1c", 0.5, 0.5, 0.5], ["In", "1d", 0, 0, 0.5], ["In", "2g", 0, 0.5, 0.8657]], "relaxed_in": "r²SCAN", "starting_structure": "a calculated one from the Alexandria database"}, "values": {"plasma_frequency_eV": 4.54, "rms_fermi_velocity_1e5_m_per_s": 6.05, "resistivity_times_mean_free_path_1e-16_ohm_m2": 15.0, "lowest_plasma_frequency_eV": 3.6, "highest_plasma_frequency_eV": 4.94, "resistivity_times_mean_free_path_along_best_axis_1e-16_ohm_m2": 12.3, "resistivity_times_mean_free_path_along_worst_axis_1e-16_ohm_m2": 27.2}, "ground_state": {"method": "r²SCAN", "program": "dft", "energy_above_hull_meV_per_atom": 87, "magnetic_order": "none"}, "notes_on_the_results": {"notes": ["The plasma frequency is 4.94 eV in the ab plane and 3.60 along c, with a root mean square of 4.54. On their own k-mesh, these sums have 0.59 states per eV and atom at the Fermi level.", "The resistivity times λ is 12.3 × 10⁻¹⁶ Ω m² in the ab plane and 27.2 along c, with a harmonic mean of 15.0."]}, "run_times": {"this_property": ["r²SCAN single point with band energies (10 atoms, 192 k-points, bands at 40 k-points): 54 s on 4 vCPUs (Intel Xeon).", "r²SCAN single point with band energies, 6 runs (10 atoms, 192 k-points): from 19 s (bands at 495 k-points) to 87 s (bands at 320 k-points) on 16 vCPUs, summing to 4.5 min.", "BoltzTraP2, band interpolation and Boltzmann transport, 4 runs (10 atoms): from 6 s (8 bands, 90 irreducible k-points) to 8 s (9 bands, 495 irreducible k-points) on 4 vCPUs, summing to 28 s.", "Together these used 77 vCPU-minutes."]}}